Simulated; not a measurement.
{"formula": "GaAlSbAs", "space_group": "R3m", "property": "Seebeck coefficient against doping and temperature", "of": {"carriers": "holes"}, "method": {"name": "Boltzmann equation at a constant relaxation time, on HSE06's bands with spin–orbit coupling", "program": "The DFT code and BoltzTraP2 26.3.1", "known_error": "In our tests on five undoped semimetals at 300 K, it had the wrong sign in two, and missed the measured coefficients by 8 to 79 μV/K, while it gave another, Fe₂VAl, a false gap of about 1 eV. In later tests with the DFT code on ScAs and WSi₂, whose bands overlap by over 1 eV, it had the right signs, and missed their small coefficients by up to 7 μV/K. In our tests on 16 doped crystals with gaps under 1 eV in r²SCAN, it missed 66 measured coefficients by 20 μV/K in the median, and nine in ten by under 70. Our tests had bands that were fitted to HSE06's levels at fewer k-points."}, "notes": ["The undoped values hang on the gap, and the coefficient above all on the assumption that electrons and holes have the same relaxation time.", "Each mass is that of one parabolic band with as many holes and the same conductivity or Seebeck coefficient. Those are of the holes alone, and count the undoped crystal's own among them.", "The values without an axis are for grains of all orientations side by side.", "While one sign of carrier conducts, the coefficient depends on how the relaxation time changes with energy, and not on its length. The second set of values has scattering in proportion to the density of states, which in doped crystals missed measurements by more, nearly always falling short, and sometimes had the wrong sign.", "Doping only moves the Fermi level in the static crystal's bands, which is crude at 10²¹ per cm³. Phonon drag and polarons are left out, and whether the crystal can be so doped or so heated isn't calculated."], "caution": "Some of these results are doubtful; see the notes after them.", "structure": {"cell": {"a": 4.178, "c": 20.489}, "sites": [["Ga", "3a", 0, 0, 0], ["Al", "3a", 0, 0, 0.4901], ["Sb", "3a", 0, 0, 0.8712], ["As", "3a", 0, 0, 0.3704]], "relaxed_in": "r²SCAN+rVV10", "starting_structure": "a calculated one from the Alexandria database"}, "values": {"net_doping_per_cm3": [1e+18, 1e+19, 1e+20, 1e+21], "seebeck_coefficient_microvolt_per_K": {"300 K": [83, 147, 64, null], "600 K": [-30, 156, 126, null], "900 K": [-47, 63, 172, null]}, "seebeck_coefficient_with_scattering_by_density_of_states_microvolt_per_K": {"300 K": [-104, -22, 17, null], "600 K": [-80, -103, 12, null], "900 K": [-75, -92, -43, null]}, "seebeck_coefficient_by_axis_microvolt_per_K": {"a": {"300 K": [107, 146, 63, null], "600 K": [-11, 168, 124, null], "900 K": [-35, 81, 170, null]}, "c": {"300 K": [-49, 150, 75, null], "600 K": [-106, 74, 141, null], "900 K": [-93, -22, 181, null]}}, "conductivity_over_relaxation_time_1e18_per_ohm_m_s": {"300 K": [0.26, 1.1, 6.8, null], "600 K": [0.86, 1.1, 6.5, null], "900 K": [1.8, 1.7, 6.2, null]}, "conductivity_over_relaxation_time_by_axis_1e18_per_ohm_m_s": {"a": {"300 K": [0.34, 1.4, 9.0, null], "600 K": [1.0, 1.4, 8.6, null], "900 K": [2.2, 2.1, 8.1, null]}, "c": {"300 K": [0.12, 0.3, 2.2, null], "600 K": [0.53, 0.42, 2.2, null], "900 K": [1.1, 0.88, 2.2, null]}}, "undoped_seebeck_coefficient_microvolt_per_K": {"300 K": -54, "600 K": -59, "900 K": -58}, "undoped_seebeck_coefficient_with_scattering_by_density_of_states_microvolt_per_K": {"300 K": -78, "600 K": -74, "900 K": -72}, "undoped_seebeck_coefficient_by_axis_microvolt_per_K": {"a": {"300 K": -35, "600 K": -43, "900 K": -47}, "c": {"300 K": -127, "600 K": -116, "900 K": -98}}, "undoped_conductivity_over_relaxation_time_1e18_per_ohm_m_s": {"300 K": 0.28, "600 K": 0.92, "900 K": 1.9}, "undoped_conductivity_over_relaxation_time_by_axis_1e18_per_ohm_m_s": {"a": {"300 K": 0.33, "600 K": 1.1, "900 K": 2.2}, "c": {"300 K": 0.18, "600 K": 0.6, "900 K": 1.2}}, "undoped_carriers_of_each_sign_per_cm3": {"300 K": 4.5e+17, "600 K": 2.2e+18, "900 K": 5.6e+18}, "fermi_level_below_the_valence_band_top_eV": {"300 K": [-0.02, 0.05, 0.19, null], "600 K": [-0.07, 0.0, 0.17, null], "900 K": [-0.12, -0.06, 0.13, null]}, "conductivity_mass_in_electron_masses": {"300 K": [0.22, 0.27, 0.42, null], "600 K": [0.32, 0.34, 0.44, null], "900 K": [0.4, 0.41, 0.47, null]}, "seebeck_mass_in_electron_masses": {"300 K": [0.25, 0.29, 0.47, null], "600 K": [0.36, 0.38, 0.52, null], "900 K": [0.47, 0.48, 0.58, null]}, "highest_power_factor_over_relaxation_time_1e10_W_per_m_K2_s": {"300 K": 3.7, "600 K": 13, "900 K": 26}, "doping_at_that_power_factor_per_cm3": {"300 K": 4e+20, "600 K": 4e+20, "900 K": 6e+20}, "seebeck_coefficient_at_that_power_factor_microvolt_per_K": {"300 K": 40, "600 K": 75, "900 K": 97}, "with_a_coefficient_of_at_least_100_microvolt_per_K": {"highest_power_factor_over_relaxation_time_1e10_W_per_m_K2_s": {"300 K": 2.6, "600 K": 12, "900 K": 26}, "doping_at_that_power_factor_per_cm3": {"300 K": 3e+19, "600 K": 2e+20, "900 K": 5e+20}, "seebeck_coefficient_at_that_power_factor_microvolt_per_K": {"300 K": 101, "600 K": 101, "900 K": 101}}, "gap_of_these_bands_eV": 0.01}, "ground_state": {"method": "r²SCAN+rVV10", "program": "dft", "energy_above_hull_meV_per_atom": 104, "magnetic_order": "none"}, "notes_on_the_results": {"notes": ["Those differ slightly, which adds to the error of any difference between the runs, and can by itself fail a check.", "HSE06's levels were calculated at every k-point. A rough fit to them, from r²SCAN's bands, served only to choose the first of those k-points.", "The bands have next to no gap or overlap, against a gap of 0.02 eV in r²SCAN with spin–orbit coupling. A narrow gap or an overlap can change much with the method, and these results with it.", "Within 0.3 eV of their top, the valence bands have maxima at Γ (one valley) and at Γ (one valley, 0.24 eV lower).", "The sums count the calculated bands' states within 1.2 eV of the band edges, with BoltzTraP2's limit on the Fermi function's argument (fd._FD_XMAX) set to 60. For the second set, our script finds the mean squared velocity at each energy in bins of 0.005 meV, on up to eight randomly shifted k-meshes.", "BoltzTraP2 interpolated the bands from 140 k-points that symmetry leaves distinct, and misses further points near the edges by about 3 meV. As a check, the sums were repeated with those further points in the interpolation, and on a coarser mesh of the interpolated bands, each time with other random shifts. That changes the given tables of Seebeck coefficients and conductivities by 3% or less, with a coefficient's size taken as at least 86 μV/K and at most 500.", "If the real crystal has a gap, even HSE06 may leave it too narrow or closed, since the structure was relaxed without one, which can move the bonds that set it.", "The undoped crystal's own electrons and holes change the coefficient by 10 μV/K or more up to 10¹⁸ per cm³ at 300 K, up to 10¹⁹ at 600 K and up to 10¹⁹ at 900 K, and the second set's often at heavier doping and lower temperature too. Those values, of which some even have their sign reversed, hang on the gap, and on giving electrons and holes the same relaxation time.", "A null Seebeck coefficient at one doping is where the Fermi level would lie over 0.5 eV beyond the gap, which wasn't calculated.", "The highest power factor is sought among the dopings of 10¹⁷ to 10²¹ per cm³ that give the coefficient the carriers' own sign, and leave the Fermi level within 0.5 eV of the gap. At 300, 600 and 900 K its coefficient is under 100 μV/K in size, so the carriers' own conduction of heat would leave a poor thermoelectric.", "The remaining notes are on the crystal's structure and ground state.", "The ground state's bands, in r²SCAN+rVV10, touch or overlap only slightly, and that functional can close a real gap."]}, "run_times": {"this_property": ["r²SCAN single point, 2 runs (4 atoms): 4 s (108 k-points) and 20 s (2,048 k-points) on 4 vCPUs (Intel Xeon).", "r²SCAN single point with band energies, 2 runs (4 atoms, 500 k-points): 5 s (bands at 3 k-points) and 11 s (bands at 213 k-points) on 4 vCPUs (Intel Xeon 6975P-C).", "r²SCAN single point with band energies (4 atoms, 500 k-points, bands at 663 k-points): 7 s on 16 vCPUs (AMD EPYC).", "r²SCAN+SOC single point with band energies, 4 runs (4 atoms, 500 k-points): from 7 s (bands at 99 k-points) to 25 s (bands at 88 k-points) on 16 vCPUs, summing to 56 s.", "r²SCAN+SOC single point with band energies, 2 runs (4 atoms, 500 k-points, bands at 10 k-points): 20 to 27 s each on 4 vCPUs (Intel Xeon).", "Gaussian-process model of a hybrid's correction to the bands, 5 runs: 2 s each on 4 vCPUs (AMD EPYC), summing to 10 s.", "HSE06+SOC single point with band energies, 4 runs (4 atoms, 64 k-points, light settings): from 42 s (bands at 20 k-points) to 2.5 min (bands at 28 k-points) on 16 vCPUs, summing to 6.2 min.", "HSE06+SOC single point with band energies (4 atoms, 64 k-points, bands at 189 k-points, light settings): 64 min on 16 vCPUs (Intel Xeon).", "BoltzTraP2, band interpolation and Boltzmann transport, 3 runs (4 atoms, 8 bands): from 35 s to 78 s (both of those: 140 irreducible k-points) on 4 vCPUs (AMD EPYC), summing to 2.5 min.", "BoltzTraP2, band interpolation and search for valleys (4 atoms, 8 bands, 140 irreducible k-points): 32 s on 4 vCPUs (AMD EPYC).", "Together these used 19 vCPU-hours."]}}